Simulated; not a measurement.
{"formula": "C11H5N3O4", "space_group": "P-1", "property": "effective masses", "method": {"name": "r²SCAN+rVV10 without spin–orbit coupling or phonons, as the bare bands' conductivity masses, averaged over each edge's carriers at 300 K", "program": "The DFT code and BoltzTraP2 26.3.1"}, "notes": ["A carrier's mass is the harmonic mean over directions.", "The distance to the next band is the least at one k-point, among the states within 0.1 eV of the edge.", "Values are capped at 50 mₑ. A heavier mass is only rough, and the interpolation's noise can make it far too light.", "Coordinates of k are in the reciprocal axes of the conventional cell."], "caution": "Some of these results are doubtful; see the notes after them.", "values": {"electron_mass_mₑ": 6.2, "electron_masses_by_direction_mₑ": {"at 4° from c": 2.9, "at 4° from the normal to the ac plane": 10, "at 10° from the normal to the bc plane": 26}, "electron_density_of_states_mass_mₑ": 5.6, "effective_density_of_conduction_states_at_300_K_per_cm3": 3.3e+20, "conduction_bottom_at": "zone-boundary point k = (0, 0.5, 0.5)", "distance_to_the_next_conduction_band_eV": 0.12, "hole_mass_mₑ": 10, "hole_masses_by_direction_mₑ": {"at 18° from c": 5.0, "at 14° from b": 13, "at 4° from the normal to the bc plane": "over 50"}, "hole_density_of_states_mass_mₑ": 11, "effective_density_of_valence_states_at_300_K_per_cm3": 9.2e+20, "valence_top_at": "near k = (0.21, 0.46, −0.38)", "distance_to_the_next_valence_band_eV": 0.03}, "structure": {"cell": {"a": 7.028, "b": 8.338, "c": 9.265, "alpha": 85.69, "beta": 67.25, "gamma": 80.73}, "sites": [["C", "2i", 0.0522, 0.0971, 0.1475], ["C", "2i", 0.0525, 0.2198, 0.0291], ["C", "2i", 0.0614, 0.4245, 0.7748], ["C", "2i", 0.0841, 0.0613, 0.6173], ["C", "2i", 0.1045, 0.9214, 0.7108], ["C", "2i", 0.1274, 0.6074, 0.1095], ["C", "2i", 0.1366, 0.7082, 0.9836], ["C", "2i", 0.1961, 0.4538, 0.2962], ["C", "2i", 0.2405, 0.2565, 0.9103], ["C", "2i", 0.2498, 0.3571, 0.7812], ["C", "2i", 0.2874, 0.8073, 0.6439], ["H", "2i", 0.1881, 0.0051, 0.1222], ["H", "2i", 0.2244, 0.5206, 0.3811], ["H", "2i", 0.2569, 0.3255, 0.2936], ["H", "2i", 0.285, 0.7374, 0.9017], ["H", "2i", 0.3969, 0.3807, 0.6925], ["O", "2i", 0.0255, 0.5272, 0.6669], ["O", "2i", 0.2871, 0.5252, 0.1424], ["O", "2i", 0.4066, 0.8265, 0.2019], ["O", "2i", 0.4451, 0.1627, 0.0513], ["N", "2i", 0.0665, 0.1763, 0.5429], ["N", "2i", 0.4353, 0.7137, 0.5886], ["N", "2i", 0.4392, 0.1928, 0.9204]], "relaxed_in": "r²SCAN+rVV10", "starting_structure": "a measured one from the Crystallography Open Database"}, "ground_state": {"method": "r²SCAN+rVV10", "program": "dft", "energy_above_hull_meV_per_atom": 509, "magnetic_order": "none"}, "notes_on_the_results": {"notes": ["The valence band comes within 0.02 eV of its top at the zone-boundary point k = (0, 0.5, 0.5) too.", "Holes, whose edge lies at a point near k = (0.21, 0.46, −0.38): 4.96 mₑ at 18° from c, 13.2 at 14° from b and 51 at 4° from the normal to the bc plane, with a harmonic mean of 10.1. Their band comes within 0.02 eV of that edge at the zone-boundary point k = (0, 0.5, 0.5), where the gap counts as direct. Their density-of-states mass, with all bands and valleys, is 11.0 mₑ. At the edge's own wavevector, the next band lies 0.30 eV lower. Among the states within 0.1 eV of the edge, that vertical distance falls to about 0.03 eV.", "HSE06 puts the valence top at zone-boundary point k = (0.5, 0, 0), so the holes' masses may differ from these.", "The remaining notes are on the crystal's structure and ground state.", "Its volume ends 6% smaller and its cell's b ends 6% shorter than in the measured structure from which it began. The calculation leaves out thermal and zero-point expansion.", "In our tests on crystals of molecules, so narrow a gap in r²SCAN+rVV10 was typically 25 to 40% narrower than HSE06's, which may itself be too narrow."], "on_the_method": {"known_error": "We have no test on crystals of molecules or on bands as narrow as its electrons' and holes', whose masses depend strongly on the functional, and whose real carriers often hop as small polarons."}}, "run_times": {"this_property": ["r²SCAN+rVV10 single point with band energies, 6 runs (46 atoms, 24 k-points): from 13 s (bands at 14 k-points) to 54 s (bands at 320 k-points) on 16 vCPUs (Intel Xeon), summing to 3.5 min.", "BoltzTraP2, band interpolation and Boltzmann transport (46 atoms, 4 bands, 347 irreducible k-points): 5 s on 4 vCPUs (Intel Xeon).", "Together these used 57 vCPU-minutes."]}}